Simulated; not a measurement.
{"formula": "C11H12N2S", "space_group": "P-1", "property": "orbital make-up of the electronic states", "method": {"name": "r²SCAN+rVV10, with Löwdin's projections of the states", "program": "our DFT code", "known_error": "In our tests on 61 crystals, our DFT code and VASP agreed within 0.05 eV on a centre and 1 point on a share nine times in ten, but another choice of orbitals often changes a share by 10 to 60% of itself, and typically moves a centre by 0.1 eV, or by 0.3 for an early metal's d and 0.7 for a metal's p."}, "notes": ["Our DFT code projects the states on free atoms' orbitals, made orthogonal by Löwdin's method, and our own script averages over energy, so counts and shares are approximate.", "A shell's centre is the mean energy of the middle 80% of its filled states, over all its element's atoms, and its marks are the means around their 10% and 90% points. Its count includes its share of the bonds, so a formally empty shell has one too.", "What a shell has below the lowest energy that is counted, as in the 2s bands of N, O and F, is left out, so its count can be short.", "Energies are from the valence-band top, and states are counted down to −12 eV. A shell may have gaps between its marks, so its centre is a mean and needn't be a level. Weight in a distant band can pull a mark far out, and the centre too.", "The shares of the highest filled and the lowest empty state are means over any states that are degenerate with them. Those within 0.3 eV can differ, since a flatter band nearby can outweigh that state.", "The rest of the states lies in shells that aren't named, such as most elements' outer s, or in no orbital, as between the atoms.", "The remaining notes are on the crystal's structure and ground state.", "In a crystal of molecules, the gap in r²SCAN+rVV10 was typically 35 to 45% narrower than by G₀W₀ in our tests."], "structure": {"cell": {"a": 6.514, "b": 8.262, "c": 9.303, "alpha": 89.72, "beta": 72.7, "gamma": 80.51}, "sites": [["C", "2i", 0.0418, 0.3295, 0.2924], ["C", "2i", 0.0685, 0.3515, 0.1394], ["C", "2i", 0.0828, 0.0631, 0.7958], ["C", "2i", 0.0756, 0.706, 0.4713], ["C", "2i", 0.1265, 0.9271, 0.2469], ["C", "2i", 0.2266, 0.3025, 0.3449], ["C", "2i", 0.2732, 0.2571, 0.6029], ["C", "2i", 0.2829, 0.0866, 0.667], ["C", "2i", 0.2793, 0.344, 0.0441], ["C", "2i", 0.4383, 0.2972, 0.2506], ["C", "2i", 0.4605, 0.3179, 0.0989], ["H", "2i", 0.057, 0.1532, 0.8882], ["H", "2i", 0.0714, 0.6265, 0.903], ["H", "2i", 0.1048, 1.0098, 0.3434], ["H", "2i", 0.1153, 0.9416, 0.8401], ["H", "2i", 0.2032, 0.3525, 0.6934], ["H", "2i", 0.2565, 0.9617, 0.1531], ["H", "2i", 0.3122, -0.0063, 0.5761], ["H", "2i", 0.3064, 0.3607, 0.9245], ["H", "2i", 0.4253, 0.0648, 0.7083], ["H", "2i", 0.3786, 0.6817, 0.9794], ["H", "2i", 0.4365, 0.2791, 0.5424], ["H", "2i", 0.4226, 0.7184, 0.7062], ["N", "2i", 0.1462, 0.2819, 0.4972], ["N", "2i", 0.1448, 0.6773, 0.5904], ["S", "2i", 0.2448, 0.723, 0.2898]], "relaxed_in": "r²SCAN+rVV10", "starting_structure": "a measured one from the Crystallography Open Database"}, "values": {"filled_shells": {"C 2p": {"electrons_per_atom": 2.8, "centre_eV": -4.95, "lower_mark_eV": -9.2, "upper_mark_eV": -1.3}, "H 1s": {"electrons_per_atom": 0.7, "centre_eV": -5.43, "lower_mark_eV": -9.9, "upper_mark_eV": -2.8}, "N 2p": {"electrons_per_atom": 3.5, "centre_eV": -4.55, "lower_mark_eV": -9.9, "upper_mark_eV": -0.8}, "S 3p": {"electrons_per_atom": 4.0, "centre_eV": -2.63, "lower_mark_eV": -7.0, "upper_mark_eV": -0.1}}, "shares_within_0.3_eV_of_the_valence_band_top_percent": {"C 2p": 53, "S 3p": 32, "N 2p": 11, "H 1s": 2, "the rest": 2}, "shares_within_0.3_eV_of_the_conduction_band_bottom_percent": {"C 2p": 74, "N 2p": 11, "S 3p": 4, "H 1s": 2, "the rest": 9}, "shares_of_the_highest_filled_state_percent": {"C 2p": 69, "S 3p": 20, "N 2p": 8, "H 1s": 1, "the rest": 1}, "shares_of_the_lowest_empty_state_percent": {"C 2p": 72, "N 2p": 10, "S 3p": 5, "H 1s": 3, "the rest": 10}}, "ground_state": {"method": "r²SCAN+rVV10", "program": "our DFT code", "energy_above_hull_meV_per_atom": 162, "magnetic_order": "none"}, "notes_on_the_results": {"notes": ["The remaining notes are on the crystal's structure and ground state.", "Its volume ends 6% smaller than in the measured structure from which it began. The calculation leaves out thermal and zero-point expansion."]}, "run_times": {"this_property": ["Our DFT code, r²SCAN+rVV10 single point with density of states (52 atoms, 36 k-points, 441-point k-mesh for the density of states): 86 s on 16 vCPUs (AMD EPYC)."]}}